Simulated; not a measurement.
{"formula": "Ba2Au3In4Sn", "space_group": "P-4m2", "property": "relaxed structure and formation energy", "method": {"name": "r²SCAN", "program": "dft", "known_error": "On alloys and other crystals with few anions or none in our tests, it missed measured formation enthalpies by 0.05 eV per atom and volumes by 1.5% on average. Its competing phases and elements may have used any of our builds. Put on one zero, their energies agreed within 0.13 meV per atom in nine of ten, but about one magnetic run in fifty ended in another state."}, "notes": ["A learned potential took the relaxation's first steps, and DFT finished it. No distortion of lower symmetry was looked for, except any that an order of spins or orbitals brings, so the crystal may be unstable against one.", "The values with spin–orbit coupling rest on a further run, with no atom moved. All the others leave it out.", "The hull is built from a list of measured and predicted phases of these elements, in the same method. Most of those were relaxed by a learned potential and then loosely by DFT, which in a few left the potential's cell as it was.", "In our tests the cohesive energies of 22 transition metals missed by 0.4 eV per atom on average, and a compound carries its elements' errors in proportion.", "The states at the Fermi level are averaged over about 0.1 eV.", "A label such as Au1 counts that element's sites, in the structure's order.", "The formation energy is relative to bcc Ba, fcc Au, tetragonal In and grey Sn.", "Our list of phases has no other structure of this formula, so none was compared.", "r²SCAN puts grey tin, the reference for Sn, about 0.1 eV per atom too far below white tin, the metal (against the real difference in Mehl et al., arXiv:2010.07168). So a metal's formation energy can be about 0.1 eV too high for each Sn atom, as our fit to measured intermetallics also finds, with a wide scatter. That changes its energy above the hull only where elemental Sn is a competing phase."], "structure": {"cell": {"a": 4.818, "c": 11.665}, "sites": [["Ba", "2g", 0, 0.5, 0.2525], ["Au", "1a", 0, 0, 0], ["Au", "2g", 0, 0.5, 0.6257], ["In", "1c", 0.5, 0.5, 0.5], ["In", "1d", 0, 0, 0.5], ["In", "2g", 0, 0.5, 0.8602], ["Sn", "1b", 0.5, 0.5, 0]], "relaxed_in": "r²SCAN", "before_relaxation": {"source": "a calculated one from the Alexandria database", "space_group": "P-4m2", "cell": {"a": 4.828, "c": 11.987}, "sites": [["Ba", "2g", 0, 0.5, 0.2519], ["Au", "1a", 0, 0, 0], ["Au", "2g", 0, 0.5, 0.6287], ["In", "1c", 0.5, 0.5, 0.5], ["In", "1d", 0, 0, 0.5], ["In", "2g", 0, 0.5, 0.8599], ["Sn", "1b", 0.5, 0.5, 0]]}}, "values": {"formation_energy_eV_per_atom": -0.613, "energy_above_hull_meV_per_atom": 30, "cohesive_energy_eV_per_atom": 3.33, "band_gap_eV": 0.0, "states_at_fermi_level_per_eV_per_atom": 0.49, "unenhanced_sommerfeld_coefficient_mJ_per_K2_per_mol_of_atoms": 1.15, "density_g_per_cm3": 8.85, "volume_Å3_per_atom": 27.08, "magnetic_order": "none", "formation_energy_with_spin_orbit_eV_per_atom": -0.621, "band_gap_with_spin_orbit_eV": 0.0, "states_at_fermi_level_with_spin_orbit_per_eV_per_atom": 0.48, "dimensions_of_bonding": 3, "is_polar": false, "nearest_neighbours_Å": {"Au–In": 2.74, "In–Sn": 2.91, "Ba–In": 3.65}, "neighbours": {"Ba": "8 In (4 at 3.65 and 4 at 3.76 Å), 6 Au (4 at 3.69 and 2 at 3.81 Å) and 2 Sn at 3.81 Å", "Au1": "4 In at 2.91 Å, 4 Sn at 3.41 Å and 4 Ba at 3.81 Å [distorted cuboctahedron]", "Au2": "5 In (1 at 2.74 and 4 at 2.82 Å) and 4 Ba at 3.69 Å", "In1 and In2": "4 Au at 2.82 Å, 4 In at 3.41 Å and 4 Ba at 3.76 Å [distorted cuboctahedron]", "In3": "3 Au (1 at 2.74 and 2 at 2.91 Å), 2 Sn at 2.91 Å and 4 Ba at 3.65 Å", "Sn": "4 In at 2.91 Å, 4 Au at 3.41 Å and 4 Ba at 3.81 Å [distorted cuboctahedron]"}, "lowest_mixture_of_other_formulas": [{"formula": "BaAu2In2", "space_group": "Pnma", "share_of_atoms": 0.5, "formation_energy_eV_per_atom": -0.658, "structure_is_from": "the Materials Project"}, {"formula": "BaAuIn2Sn", "space_group": "I4mm", "share_of_atoms": 0.5, "formation_energy_eV_per_atom": -0.629, "structure_is_from": "OQMD"}], "energy_above_that_mixture_meV_per_atom": 30}, "notes_on_the_results": {"notes": ["No lower state came from starting with parallel spins."]}, "run_times": {"relaxation_and_ground_state": ["The learned potential PET-MAD, first guess at the structure, which DFT may not use (10 atoms): 13 s on 4 vCPUs (AMD EPYC).", "r²SCAN single point, 5 runs (10 atoms): from 11 s (32 k-points, spin-polarised) to 21 s (300 k-points) on 4 vCPUs (AMD EPYC), summing to 81 s.", "r²SCAN relaxation (10 atoms, 144 k-points, 5 steps): 18 s on 16 vCPUs (Intel Xeon).", "r²SCAN single point with band energies (10 atoms, 192 k-points, bands at 104 k-points): 27 s on 16 vCPUs (Intel Xeon).", "r²SCAN single point with density of states (10 atoms, 72 k-points, 576-point k-mesh for the density of states): 21 s on 4 vCPUs (AMD EPYC).", "r²SCAN+SOC single point with density of states (10 atoms, 72 k-points, 576-point k-mesh for the density of states): 24 s on 16 vCPUs (AMD EPYC).", "Together these used 26 vCPU-minutes."]}}